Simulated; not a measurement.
{"formula": "MgAl2O4", "space_group": "Fd-3m", "property": "orbital make-up of the electronic states", "method": {"name": "r²SCAN, with Löwdin's projections of the states", "program": "our DFT code", "known_error": "In our tests on 61 crystals, our DFT code and VASP agreed within 0.05 eV on a centre and 1 point on a share nine times in ten, but another choice of orbitals often changes a share by 10 to 60% of itself, and typically moves a centre by 0.1 eV, or by 0.3 for an early metal's d and 0.7 for a metal's p."}, "notes": ["Our DFT code projects the states on free atoms' orbitals, made orthogonal by Löwdin's method, and our own script averages over energy, so counts and shares are approximate.", "A shell's centre is the mean energy of the middle 80% of its filled states, over all its element's atoms, and its marks are the means around their 10% and 90% points. Its count includes its share of the bonds, so a formally empty shell has one too.", "What a shell has below the lowest energy that is counted, as in the 2s bands of N, O and F, is left out, so its count can be short.", "Energies are from the valence-band top, and states are counted down to −12 eV. A shell may have gaps between its marks, so its centre is a mean and needn't be a level. Weight in a distant band can pull a mark far out, and the centre too.", "The shares of the highest filled and the lowest empty state are means over any states that are degenerate with them. Those within 0.3 eV can differ, since a flatter band nearby can outweigh that state.", "The remaining notes are on the crystal's structure and ground state.", "The gap in r²SCAN is typically 20 to 30% too narrow, by our tests."], "caution": "Some of these results are doubtful; see the notes after them.", "structure": {"origin_choice": 2, "cell": {"a": 8.084}, "sites": [["Mg", "8a", 0.125, 0.125, 0.125], ["Al", "16d", 0.5, 0.5, 0.5], ["O", "32e", 0.2636, 0.2636, 0.2636]], "relaxed_in": "r²SCAN", "starting_structure": "a measured one from the Crystallography Open Database"}, "values": {"filled_shells": {"Al 3p": {"electrons_per_atom": 0.7, "centre_eV": -3.12, "lower_mark_eV": -4.5, "upper_mark_eV": -1.2}, "O 2p": {"electrons_per_atom": 5.3, "centre_eV": -2.04, "lower_mark_eV": -4.6, "upper_mark_eV": -0.4}}, "shares_within_0.3_eV_of_the_valence_band_top_percent": {"O 2p": 97, "Al 3p": 1, "the rest": 1}, "shares_within_0.3_eV_of_the_conduction_band_bottom_percent": {"O 2p": 3, "Al 3p": 2, "the rest": 95}, "shares_of_the_highest_filled_state_percent": {"O 2p": 98, "Al 3p": 1, "the rest": 1}, "shares_of_the_lowest_empty_state_percent": {"the rest": 100}}, "ground_state": {"method": "r²SCAN", "program": "our DFT code", "energy_above_hull_meV_per_atom": 0, "magnetic_order": "none"}, "notes_on_the_results": {"notes": ["The rest of the states lies in shells that aren't named, such as most elements' outer s, or in no orbital, as between the atoms. At the conduction-band bottom it is so large that the named shells are a poor description. Most metals' empty p shells aren't projected on, so their neighbours' counts and shares take in part of that weight."]}, "run_times": {"this_property": ["Our DFT code, r²SCAN single point with density of states (14 atoms, 6×6×6 k-mesh, 12×12×12 k-mesh for the density of states): 8 s on 16 vCPUs (AMD EPYC)."]}}